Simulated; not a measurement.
{"formula": "SnP3O9", "space_group": "P-6c2", "property": "Bader charges", "method": {"name": "r²SCAN, with Bader's analysis of the density", "program": "our DFT code", "known_error": "In our tests on over 100 crystals, our DFT code's and VASP's mean charges of an element differed by 0.01 e in the median, and by about 0.3 e at most, in perchlorates, where our DFT code's match a calculation with all the electrons."}, "notes": ["Sites are numbered by element in the order of the structure's list, and are given only where an element's atoms differ by 0.05 e or more.", "A Bader charge is not an oxidation state: in a salt it's usually smaller, and in an alloy it also counts how the atoms share the space.", "Our own script averages the atoms' charges, and gives any maximum of the density on a bond between two like atoms of a non-metal or metalloid to those atoms.", "The values leave out spin–orbit coupling.", "The remaining notes are on the crystal's structure and ground state.", "r²SCAN can choose the wrong magnetic order, or give one to a crystal that really has none."], "caution": "The crystal's structure or ground state is in some doubt; see the notes after the results.", "structure": {"cell": {"a": 6.765, "c": 10.203}, "sites": [["Sn", "2a", 0, 0, 0], ["P", "6k", 0.1085, 0.3925, 0.25], ["O", "6k", 0.1021, 0.6247, 0.25], ["O", "12l", 0.2638, -0.0049, 0.1251]], "relaxed_in": "r²SCAN", "starting_structure": "a calculated one from the Materials Project"}, "values": {"mean_charges_e": {"Sn": 2.24, "P": 3.87, "O": -1.54}, "charges_of_unlike_sites_e": {"O1": -1.61, "O2": -1.51}, "mean_basin_volumes_Å3": {"Sn": 13.5, "P": 2.9, "O": 17.2}}, "ground_state": {"method": "r²SCAN", "program": "our DFT code", "energy_above_hull_meV_per_atom": 94, "magnetic_order": "antiferromagnetic"}, "notes_on_the_results": {"notes": ["The basins leave out 12% of the cell, where the density is under 0.001 electrons per bohr³.", "The remaining notes are on the crystal's structure and ground state.", "Another structure of this formula, one from the Materials Project in space group P312, lies 61 meV per atom below the crystal.", "Where a spin is spread over several atoms, as here, the gap in r²SCAN was typically about half of HSE06's in our tests.", "By the formula's charges, its Sn has a partly filled s shell, so in the real crystal those ions may split into two valences, and have no moments. In our tests the lowest forms of BaBiO₃, SrBiO₃ and BiO₂ had two Bi sites and no moments."]}, "run_times": {"this_property": ["Our DFT code, r²SCAN single point with Bader charges (52 atoms, 72 k-points, spin-polarised): 69 s on 16 vCPUs (AMD EPYC)."]}}